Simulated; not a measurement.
{"formula": "BiMgTaO5", "space_group": "Pbca", "property": "effective masses", "method": {"name": "r²SCAN without spin–orbit coupling or phonons, as the bare bands' conductivity masses, averaged over each edge's carriers at 300 K", "program": "The DFT code and BoltzTraP2 26.3.1", "known_error": "Without spin–orbit coupling, masses in compounds of Tl, Pb, Bi, Po or At can be far off, and in our tests on two lead chalcogenides were about four times the measured ones or more."}, "notes": ["A carrier's mass is the harmonic mean over directions.", "The distance to the next band is the least at one k-point, among the states within 0.1 eV of the edge.", "Spin–orbit coupling on its heavy atoms can change the masses markedly.", "Coordinates of k are in the reciprocal axes of the conventional cell.", "The remaining notes are on the crystal's structure and ground state.", "With spin–orbit coupling a gap in r²SCAN is usually too narrow, so it needn't be nearer the real one than the gap without."], "caution": "The crystal's structure or ground state is in some doubt; see the notes after the results.", "values": {"electron_mass_mₑ": 1.0, "electron_masses_by_direction_mₑ": {"along c": 0.71, "along b": 1.2, "along a": 1.5}, "electron_density_of_states_mass_mₑ": 1.0, "effective_density_of_conduction_states_at_300_K_per_cm3": 2.5e+19, "conduction_bottom_at": "Γ", "distance_to_the_next_conduction_band_eV": 0.04, "hole_mass_mₑ": 2.3, "hole_masses_by_direction_mₑ": {"along b": 1.6, "along a": 2.2, "along c": 3.8}, "hole_density_of_states_mass_mₑ": 3.3, "effective_density_of_valence_states_at_300_K_per_cm3": 1.5e+20, "valence_top_at": "near k = (0.3, 0, 0)", "distance_to_the_next_valence_band_eV": 0.0}, "structure": {"cell": {"a": 5.299, "b": 15.627, "c": 9.892}, "sites": [["Bi", "8c", 0.0732, 0.249, 0.1355], ["Mg", "8c", 0.0141, 0.0828, 0.3478], ["Ta", "8c", 0.0708, 0.0638, 0.8832], ["O", "8c", 0.0487, 0.6726, 0.6928], ["O", "8c", 0.1778, 0.5509, 0.4757], ["O", "8c", 0.1876, 0.6219, 0.989], ["O", "8c", 0.2219, 0.6698, 0.273], ["O", "8c", 0.2285, 0.5081, 0.7385]], "relaxed_in": "r²SCAN", "starting_structure": "a calculated one from the Alexandria database"}, "ground_state": {"method": "r²SCAN", "program": "dft", "energy_above_hull_meV_per_atom": 41, "magnetic_order": "none"}, "notes_on_the_results": {"notes": ["The remaining notes are on the crystal's structure and ground state.", "Learned potentials relaxed some other structures of this formula and put them higher, and DFT didn't calculate them, so one may still be lower.", "The ground state's band edges weren't searched for again with spin–orbit coupling, so its gap with that may be too wide.", "Without spin–orbit coupling, a wide gap in r²SCAN of an oxide of Bi is typically within about 10% of the measured edge of absorption."]}, "run_times": {"this_property": ["r²SCAN single point with band energies, 6 runs (64 atoms, 12 k-points): from 28 s (bands at 22 k-points) to 4.3 min (bands at 320 k-points) on 16 vCPUs, summing to 16 min.", "BoltzTraP2, band interpolation and Boltzmann transport (64 atoms, 13 bands, 443 irreducible k-points): 10 s on 4 vCPUs (AMD EPYC).", "Together these used 4.1 vCPU-hours."]}}